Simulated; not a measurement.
{"formula": "HfNi15", "space_group": "P4/mmm", "property": "relaxed structure and formation energy", "method": {"name": "r²SCAN", "program": "dft", "known_error": "On magnetic metals in our tests, it missed measured formation enthalpies by 0.08 eV per atom and volumes by 2% on average. Its competing phases and elements may have used any of our builds. Put on one zero, their energies agreed within 0.13 meV per atom in nine of ten, but about one magnetic run in fifty ended in another state."}, "notes": ["A learned potential took the relaxation's first steps, and DFT finished it. No distortion of lower symmetry was looked for, except any that an order of spins or orbitals brings, so the crystal may be unstable against one.", "The values with spin–orbit coupling rest on a further run, with no atom moved and the spins started along c. All the others leave it out.", "The hull is built from a list of measured and predicted phases of these elements, in the same method. Most of those were relaxed by a learned potential and then loosely by DFT, which in a few left the potential's cell as it was.", "In our tests the cohesive energies of 22 transition metals missed by 0.4 eV per atom on average, and a compound carries its elements' errors in proportion.", "The states at the Fermi level are averaged over about 0.1 eV.", "A label such as Ni1 counts that element's sites, in the structure's order.", "The formation energy is relative to hcp Hf and ferromagnetic fcc Ni.", "Our list of phases has no other structure of this formula, so none was compared.", "r²SCAN can give a metal moments that are too large, or that the real one lacks, and can choose the wrong order."], "caution": "Some of these results are doubtful; see the notes after them.", "values": {"formation_energy_eV_per_atom": -0.082, "energy_above_hull_meV_per_atom": 42, "cohesive_energy_eV_per_atom": 4.84, "band_gap_eV": 0.0, "states_at_fermi_level_per_eV_per_atom": 1.12, "unenhanced_sommerfeld_coefficient_mJ_per_K2_per_mol_of_atoms": 2.64, "density_g_per_cm3": 9.92, "volume_Å3_per_atom": 11.08, "magnetic_order": "ferromagnetic", "kind_of_order_is_decided_in_this_method": false, "net_moment_μB_per_formula_unit": 9.21, "formation_energy_with_spin_orbit_eV_per_atom": -0.084, "band_gap_with_spin_orbit_eV": 0.0, "states_at_fermi_level_with_spin_orbit_per_eV_per_atom": 1.13, "dimensions_of_bonding": 3, "is_polar": false, "nearest_neighbours_Å": {"Ni–Ni": 2.44, "Hf–Ni": 2.51}, "neighbours": {"Hf": "12 Ni (4 at 2.51 and 8 at 2.62 Å) [cuboctahedron]", "Ni1, Ni3, Ni4, Ni5 and Ni7": "12 Ni at 2.44 to 2.51 Å [cuboctahedron]", "Ni2": "4 Hf at 2.51 Å and 8 Ni at 2.62 Å [cuboctahedron]", "Ni6": "10 Ni at 2.45 to 2.62 Å and 2 Hf at 2.62 Å [cuboctahedron]"}, "shortest_distances_of_other_pairs_Å": {"Hf–Hf": 3.55}, "lowest_mixture_of_other_formulas": [{"formula": "Ni", "share_of_atoms": 0.75}, {"formula": "HfNi3", "space_group": "R-3m", "share_of_atoms": 0.25, "formation_energy_eV_per_atom": -0.498, "structure_is_from": "the Materials Project"}], "energy_above_that_mixture_meV_per_atom": 42}, "structure": {"cell": {"a": 3.545, "c": 14.1}, "sites": [["Hf", "1a", 0, 0, 0], ["Ni", "1b", 0, 0, 0.5], ["Ni", "1c", 0.5, 0.5, 0], ["Ni", "1d", 0.5, 0.5, 0.5], ["Ni", "2g", 0, 0, 0.2603], ["Ni", "2h", 0.5, 0.5, 0.2573], ["Ni", "4i", 0, 0.5, 0.1373], ["Ni", "4i", 0, 0.5, 0.3789]], "relaxed_in": "r²SCAN", "before_relaxation": {"source": "a calculated one, made by putting other elements into a structure from the Materials Project or the Crystallography Open Database and relaxing it with the learned potential PET-OMat", "space_group": "P4/mmm", "cell": {"a": 3.579, "c": 14.108}, "sites": [["Hf", "1a", 0, 0, 0], ["Ni", "1b", 0, 0, 0.5], ["Ni", "1c", 0.5, 0.5, 0], ["Ni", "1d", 0.5, 0.5, 0.5], ["Ni", "2g", 0, 0, 0.2597], ["Ni", "2h", 0.5, 0.5, 0.2574], ["Ni", "4i", 0, 0.5, 0.1364], ["Ni", "4i", 0, 0.5, 0.379]]}}, "notes_on_the_results": {"notes": ["The magnetic order is undecided, since the lowest states are too close to rank with confidence."]}, "run_times": {"relaxation_and_ground_state": ["The learned potential PET-OMat, first guess at the structure, which DFT may not use (16 atoms): 6 s on 4 vCPUs (AMD EPYC).", "r²SCAN single point, 13 runs (16 atoms): from 15 s (50 k-points, spin-polarised) to 1.9 min (256 k-points, spin-polarised, light settings) on 4 vCPUs (Intel Xeon), summing to 11 min.", "r²SCAN single point, 6 runs (spin-polarised): from 57 s (16 atoms, 1,176 k-points) to 3.6 min (32 atoms, 432 k-points) on 16 vCPUs, summing to 10 min.", "r²SCAN relaxation, 3 runs (spin-polarised): from 27 s (16 atoms, 256 k-points, 5 steps) to 7.4 min (32 atoms, 432 k-points, 4 steps) on 16 vCPUs (Intel Xeon), summing to 9.3 min.", "r²SCAN single point (16 atoms, 256 k-points, spin-polarised, light settings): 3.5 min on 4 vCPUs (Intel Xeon).", "r²SCAN single point (16 atoms, 256 k-points, spin-polarised, light settings): 10 min on 32 vCPUs (Intel Xeon).", "r²SCAN single point (16 atoms, 256 k-points, spin-polarised, light settings): 3.5 min on 16 vCPUs (Intel Xeon).", "r²SCAN single point, with its SCF unconverged (16 atoms, 256 k-points, spin-polarised, light settings): 12 min on 4 vCPUs (Intel Xeon).", "r²SCAN single point with band energies (16 atoms, 1,352 k-points, bands at 141 k-points, spin-polarised): 68 s on 16 vCPUs (Intel Xeon).", "r²SCAN single point with density of states (16 atoms, 98 k-points, 784-point k-mesh for the density of states, spin-polarised): 20 s on 16 vCPUs (Intel Xeon).", "r²SCAN+SOC single point with density of states (16 atoms, 98 k-points, 784-point k-mesh for the density of states): 1.7 min on 16 vCPUs (Intel Xeon).", "Together these used 14 vCPU-hours."]}}